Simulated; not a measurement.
{"formula": "Ti3GeC2", "space_group": "P6_3/mmc", "property": "the thermal expansion, the Grüneisen parameter, and the volume and bulk modulus when warm", "method": {"name": "quasi-harmonic phonons, starting from the crystal as relaxed in r²SCAN", "program": "The DFT code; the learned potential PET-OMAD; the learned potential PET-MAD; the learned potential PET-OMat", "settings": {"functional": "r2SCAN", "axes": false}, "run_in": "r²SCAN", "by_quantity": ["bulk modulus: r²SCAN, Reuss's bound at 300 K", "Grüneisen parameter: r²SCAN, quasi-harmonic to first order, at 300 K", "heat capacity: r²SCAN, quasi-harmonic to first order, at constant pressure, with the electrons' part, if any, at 300 K", "linear thermal expansion: r²SCAN, quasi-harmonic to first order, at 300 K; a mean over directions", "mean linear thermal expansion: r²SCAN, quasi-harmonic to first order; a mean over directions"], "in_general": "Phonons at a few wavevectors are calculated with the crystal pulled and pushed, after relaxing it in the chosen functional. Grüneisen's relation gives the expansion, at the volume of 0 K. Further anharmonicity and magnetic disorder are left out. For 50 simple crystals at 300 K, PBEsol and r²SCAN were typically 5–10% off measurement, and one time in ten a quarter off (Adachi, 2009; Corruccini and Gniewek, 1961; others). The DFT code gives the forces and stresses. Our own scripts take the compliance and the phonons by finite differences, and sum over the modes. Learned potentials, on structures that they relaxed, usually guide the choice of wavevectors and swelling.", "caveats": ["Learned potentials only chose its wavevectors and screened its stability.", "This first-order formula was chosen here over the full quasi-harmonic one because it matched measured expansions better, and this crystal may have been among those compared."]}, "caution": "Some of these results are doubtful; see the notes after them.", "values": {"mean_linear_thermal_expansion_at_300_K_by_r²SCAN_in_10⁻⁶/K": 7.1, "mean_linear_thermal_expansion_from_300_to_1000_K_by_r²SCAN_in_10⁻⁶/K": 8.4, "mean_Grüneisen_parameter_at_300_K_by_r²SCAN": 1.52, "thermal_pressure_coefficient_at_300_K_by_r²SCAN_in_MPa/K": 3.91, "Reuss_bulk_modulus_at_300_K_by_r²SCAN_in_GPa": "180.0 (and 187.1 at 0 K without vibrations)", "heat_capacity_at_constant_pressure_at_300_K_by_r²SCAN_in_J/(K·mol_of_atoms)": 19.3, "volume_at_300_K_with_vibrations_by_r²SCAN_in_Å³_per_atom": "12.39 (and 12.27 without them)", "mean_linear_thermal_expansion_at_300_K_in_the_full_quasi-harmonic_approximation_by_r²SCAN_in_10⁻⁶/K": 7.4, "share_of_the_positive_part_of_the_expansion_at_300_K_that_modes_with_a_negative_Grüneisen_parameter_cancel_by_r²SCAN_in_%": 0}, "structure": {"cell": {"a": 3.09, "c": 17.803}, "sites": [["Ti", "2a", 0, 0, 0], ["Ti", "4f", "1/3", "2/3", 0.1328], ["Ge", "2b", 0, 0, 0.25], ["C", "4f", "1/3", "2/3", 0.572]], "relaxed_in": "r²SCAN", "starting_structure": "a calculated one from the Materials Project"}, "notes_on_the_results": {"notes": ["Thermal expansion, quasi-harmonic to first order, in the DFT code with r²SCAN. The phonons are frozen waves at 4 special wavevectors, in supercells of up to 48 atoms, with the crystal pulled and pushed by up to 0.8%. As a check, a set that samples the zone more coarsely (2 special wavevectors, in supercells of up to 48 atoms) gives a mean coefficient of 7.0 × 10⁻⁶/K and a mean Grüneisen parameter of 1.50. Both sets were chosen by the learned potentials PET-OMAD and PET-OMat, which give 7.6 and 6.7 × 10⁻⁶/K for the mean coefficient, on structures that the potentials relaxed and DFT didn't.", "At 300 K the mean linear coefficient is 7.1 × 10⁻⁶/K. The mean coefficient is 3.1 at 100 K, 5.8 at 200 K, 7.8 at 400 K, 8.2 at 500 K, 8.6 at 700 K, 8.9 at 1000 K and 9.0 at 1300 K, and averages 8.4 from 300 to 1000 K. The modes and the stiffness are kept as at 0 K, so a real crystal's coefficient usually rises further when hot.", "At 300 K the coefficient is the mean Grüneisen parameter, 1.52, times the heat capacity, 2.57 J/(K cm³), over three times the bulk modulus, 182.7 GPa by Reuss's bound, all at the volume that zero-point motion gives at 0 K. The first two multiply to the thermal pressure coefficient, by which the pressure rises at fixed volume: 3.91 MPa/K. The full quasi-harmonic approximation, which lets the crystal soften as it swells and here, as a simplification, takes each frequency as a straight line in the strain, gives 7.4 × 10⁻⁶/K, which is no surer.", "The lowest third of the modes, at 176 cm⁻¹ on average and with 50% of their kinetic energy on Ti, have a Grüneisen parameter of 1.85, and add 3.5 × 10⁻⁶/K to the mean coefficient. For the middle third (318 cm⁻¹, 95% on Ti) those are 1.39 and 2.3, and for the highest (613 cm⁻¹, 95% on C) 1.17 and 1.2. In the coarser set of wavevectors the parameters differ from these by up to 0.05, and the frequencies by up to 2%. The electrons add 0.1 × 10⁻⁶/K to the mean coefficient. No mode at these wavevectors has a negative Grüneisen parameter.", "Zero-point motion changes the static crystal's volume by +0.64%, and warming to 300 K by a further +0.37%, which makes 12.39 Å³ per atom. That takes the bulk modulus from the static crystal's 187.1 GPa to 180.0. The heat capacity at 300 K is 19.1 J/(K·mol of atoms) at constant volume, and 19.3 at constant pressure. Of each, 0.2 is the electrons'.", "The calculated modes' frequencies follow, in cm⁻¹ at the volume of 0 K, with each one's Grüneisen parameter under an even pressure in brackets. At A, which stands for 6.2% of the zone: 4 × 47 (2.08), 2 × 74 (1.76), 4 × 113 (2.41), 4 × 183 (1.76), 2 × 204 (1.79), 4 × 270 (1.38), 2 × 297 (1.77), 2 × 401 (1.45), 2 × 559 (1.20), 4 × 610 (1.20), 4 × 612 (1.13), 2 × 667 (1.06). At q = (1/4, 0, 1/2), which stands for 37.5% of the zone: 2 × 90 (2.41), 2 × 107 (1.56), 2 × 162 (1.44), 2 × 181 (1.49), 2 × 204 (1.59), 2 × 221 (1.54), 2 × 244 (1.63), 2 × 278 (1.44), 2 × 284 (1.32), 2 × 289 (1.54), 2 × 335 (1.53), 2 × 384 (1.31), 2 × 566 (1.23), 2 × 598 (1.20), 2 × 606 (1.19), 2 × 612 (1.17), 2 × 628 (1.10), 2 × 651 (1.11). At L, which stands for 18.8% of the zone: 2 × 98 (2.91), 2 × 126 (2.08), 2 × 201 (1.54), 2 × 249 (1.66), 2 × 260 (1.37), 2 × 264 (1.87), 2 × 288 (1.34), 2 × 292 (1.07), 2 × 298 (1.53), 2 × 342 (1.33), 2 × 353 (1.28), 2 × 394 (1.40), 2 × 572 (1.17), 2 × 581 (1.23), 2 × 593 (1.23), 2 × 605 (1.20), 2 × 643 (1.13), 2 × 687 (1.10). At q = (1/4, 1/4, 1/2), which stands for 37.5% of the zone: 2 × 94 (3.00), 2 × 121 (2.03), 2 × 200 (1.51), 2 × 252 (1.89), 2 × 266 (1.29), 2 × 268 (1.54), 2 × 288 (1.37), 2 × 300 (1.63), 2 × 323 (1.32), 2 × 328 (1.19), 2 × 360 (1.45), 2 × 365 (1.19), 2 × 569 (1.22), 2 × 580 (1.15), 2 × 612 (1.19), 2 × 623 (1.15), 2 × 643 (1.11), 2 × 664 (1.14). Here q is in the reciprocal axes of the conventional cell.", "In DFT the crystal is stable at the wavevectors that were calculated, near the volume that zero-point motion gives it. The electrons are smeared by 0.25 eV, which can hide an instability that comes from states near the Fermi level. The crystal is stable throughout the zone in the learned potentials PET-OMAD and PET-OMat, on structures that the potentials relaxed and DFT didn't. But in the learned potential PET-MAD, which relaxes the structure in place of DFT, the crystal has an imaginary mode of 38i cm⁻¹ at rest or under a slight strain. None of the distortions that DFT tried, frozen in with nothing relaxed, lowers its energy noticeably. If it has a very soft mode after all, DFT's wavevectors miss what that adds. Left out are defects, melting and other changes of phase, and any anharmonicity beyond the modes' shift with strain."], "on_the_method": {"caveats": ["The crystal is stable throughout the zone in the learned potentials PET-OMAD and PET-OMat, on structures that the potentials relaxed and DFT didn't. But in the learned potential PET-MAD, which relaxes the structure in place of DFT, the crystal has an imaginary mode of 38i cm⁻¹ at rest or under a slight strain."]}}, "run_times": {"this_calculation": ["The learned potential PET-OMAD, relaxation, and quasi-harmonic phonons in supercells (12-atom unit cell): 67 s on 4 vCPUs (AMD EPYC).", "The learned potential PET-MAD, relaxation, and quasi-harmonic phonons in supercells (12-atom unit cell): 2.5 min on 4 vCPUs (AMD EPYC).", "The learned potential PET-OMat, relaxation, and quasi-harmonic phonons in supercells (12-atom unit cell): 1.7 min on 4 vCPUs (AMD EPYC).", "The learned potential PET-MAD, search for soft phonons and shears in small supercells, with nothing relaxed (12-atom unit cell, 4 irreducible q-points): 17 s on 4 vCPUs (AMD EPYC).", "The learned potential PET-OMat, search for soft phonons and shears in small supercells, with nothing relaxed (12-atom unit cell, 4 irreducible q-points): 14 s on 4 vCPUs (AMD EPYC).", "r²SCAN single point, 70 runs: from 6 s (12 atoms, 768 k-points) to 3.3 min (48 atoms, 48 k-points) on 16 vCPUs, summing to 86 min.", "r²SCAN single point, 12 runs (12 atoms, 588 k-points): 13 to 20 s each on 4 vCPUs (Intel Xeon), summing to 3.4 min.", "Together these used 23 vCPU-hours."]}}